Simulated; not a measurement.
{"title": "A matched pair for the selective deposition of Ru: Ru(tmm)(CO)₃, with pyridine as the inhibitor, on Ru(0001) and on TiO₂", "precursor": "Ru(tmm)(CO)₃ [tricarbonyl(trimethylenemethane)ruthenium]", "inhibitor": "pyridine", "co-reactant": "H₂ [hydrogen]", "series": ["Selective deposition: Ru(tmm)(CO)₃ [tricarbonyl(trimethylenemethane)ruthenium], after each inhibitor, on two surfaces. The first is bare Ru(0001), and the second is amorphous TiO₂ with 4.1 OH per nm²", "Selective deposition: Ru(tmm)(CO)₃ [tricarbonyl(trimethylenemethane)ruthenium], after pyridine, on two surfaces. The first is bare Ru(0001), and the second is each member in turn"], "method": "Plane-wave PAW DFT, on periodic slabs. Learned potentials quenched any glass and proposed the poses and paths, and r²SCAN+rVV10 refined the lowest, so it gives the structures, bond lengths and charges. The other functionals' energies are single points on those structures, with hybrids only where the slab has a gap. A lower pose or path may exist, and only a few sorts of first reaction were searched. On a layer those were up to three sorts at what is left of the surface, and one attack on the inhibitor.", "known_errors": "Such calculations failed our test of whether they predict a measured selectivity. A kinetic rule, which we fixed beforehand, turned their energies into a call of growth on one surface, on the other, or with no selectivity. It was right for 22 of 50 published cases (44%), where always saying “no selectivity” is right for 25. Of the 25 selective cases it got 6 and had 3 backwards, and it called 9 of the other 25 selective. Where all the functionals agreed it was right for 19 of 38. On 24 further cases it got 11, as does that same guess. This tests the slabs, the energies and that rule together, and says nothing of any one energy's accuracy. The simpler comparisons of rates that are given here weren't tested themselves, and neither they nor the methods' agreement should be read as a forecast of whether or where a film grows. Each surface is one small, ideal patch, which is taken to stay as it is. A rate is that of the most reactive site that was found, however scarce, so a face with few such sites can seem as reactive as one with many. Steps, grain boundaries, dirt, later reactions, the precursor's decomposition in the gas and the growth of nuclei are left out, so a ratio of first steps' rates isn't a film's selectivity. This method's transition states missed our check against measurements: r²SCAN+rVV10 put 18 of 19, mostly of small molecules on silicon and metals, lower against the gas than experiments do, and was off by 0.38 eV on average (76% of their mean size, or 3.7 decades in a rate at 250 °C), and rev-vdW-DF2 by 0.30 eV (59%). A second check judged r²SCAN+rVV10's mean errors by pass marks that we fixed beforehand. Its measurements are mostly of small molecules, and its desorptions mostly of weakly bound ones, near 200 K. The 55 free-energy barriers to desorption from metals were 22% off, mostly too high, which passes, but is no better than guessing one value for all (rev-vdW-DF2 was 30% off, mostly too low, and misses). Without Au and Ag r²SCAN+rVV10's error is 32%, which would miss. The 31 on bare oxides and graphite were 18% off, which passes (rev-vdW-DF2 was 29% off, and misses). The 20 prefactors of desorption were 1.5 decades off, mostly too high, which only just passes, but is no better than guessing one value for all. The 16 free-energy barriers to a first reaction on metals were 26% off, mostly too low, which misses (rev-vdW-DF2 was 26% off, mostly too low, and misses). The 14 free-energy barriers to a layer's decomposition on metals were 51% off, mostly too high, which misses, and is no better than guessing one value for all (rev-vdW-DF2 was 50% off, and misses). The worst was four times too high, in a perfect layer that left its fragments no free site, and 3 more layers gave no value. The 10 chances that a precursor reacts at a collision were 4.2 decades off, too high in 8, which misses, and is no better than guessing one value for all (rev-vdW-DF2 was 4.0 decades off, too high in 8, and misses). About half of those references are our estimates from the dose that saturates a face, whereas the calculation is for its best site. The 12 chances that H₂ or CH₄ reacts at a collision with a metal were 1.6 decades off, too high in 12, which passes (rev-vdW-DF2 was 1.0 decades off, too high in 10, and passes). The 43 full layers' densities were 27% off, which misses. On metals the outcome was right for 42 of 43 molecules that react on heating, and 18 of 27 that leave whole, which misses. Another 5 of its slowest cases hadn't ended. No rate was checked for a precursor of Mo, Ru or Hf, on a native oxide, or for any precursor on a layer.", "definitions": "Energies are electronic ones, in eV, with no zero-point term. A binding energy, a top and a reaction energy count from the surface and the molecule apart, and are negative where they lie lower. A reaction's top is its highest saddle, or what stands in for one, and its products may lie higher still. Its barrier is that top above the whole molecule's bound state, as it's given. No barrier was searched between that state and the gas or a path's start, so the desorption barrier is taken as the binding's size. A reaction's values are those of the site where its path was followed, and its product may lie lower at another. A table of the fastest reaction's rates takes each method's own fastest at each temperature. But on a layer each reaction's way in from the gas was followed too, and gives the top where it's the harder step. A layer's loss counts from the intact layer, with any co-reactant apart. It's that of one of the better-held molecules, so a weaker one may go sooner, and the last ones later. A method that has no value for it is given r²SCAN+rVV10's in the fates. Those and the uptakes are a freshly dosed layer's, before any co-reactant. A star marks what is bound to the surface, and ·H a molecule or ligand that has taken up a hydrogen.", "rates": {"about": "Rates are by transition-state theory, from each named method's energies on r²SCAN+rVV10's structures, with a value for each temperature. The spread is the range of the methods' logarithms. rev-vdW-DF2 and optB88-vdW are close kin, so their agreement shows little. Gases are ideal, with their translation, rigid rotation, symmetry number and spin. Calculated vibrations are r²SCAN+rVV10's harmonic ones, of the whole molecule and of the surface's light atoms that it engages. A small imaginary one counts as real, and any under 50 cm⁻¹ is raised to that. Estimated vibrations come from a rule of ours, which turns a gas's rigid motions into soft vibrations and is fitted to calculated ones, so their prefactors are only typical ones. On 919 calculated states, most of them outside that fit, it misses the free energy's thermal part by 12% on average (about 13-fold in a rate at 280 °C), and by far more with bulky ligands, so it's shifted to match a like calculated state where there is one. For a bulky precursor that is bonded or reacting on an insulator's layer, that shift instead comes from fits of ours to how tightly its structure is held, made on about 4,000 calculated states. With each face left out in turn, they miss those states' thermal part by 5% on average (about threefold in a rate at 250 °C). They're less sure in the most crowded states, and at a top that is no saddle. On a conductor's layer the same fits are used, and are less sure, since they were made on insulators. They're corrected there by half of their mean miss on the clean face, for that precursor or else for others. Every site is taken to cover 0.2 nm², to match the calculated one, to ignore its neighbours and to trap each molecule that strikes it while it's empty. Desorption follows from that by detailed balance. “At once” marks a constant over kT/h, about 10¹³ s⁻¹, where this theory fails and no spread is given. A reaction's rate is how fast an unreacted site is converted for good, if that were its only reaction. A product can fall back until its by-product leaves, or until a further step uses it up, which is assumed to take a second. Only the time that a site spends unreacted is counted, so a rate can exceed that step's. A reaction with no barrier, whose product lies below the bound molecule, is taken straight from the gas, with no wait as that molecule, so its rate is an upper limit. A layer's group that leaves as a molecule counts as lost only once it's in the gas. An H atom that splits off an arriving molecule on a metal is assumed not to return. The rate includes the wait for a molecule, so it can't exceed the collisions, and methods that all reach that limit may still differ on the barrier. Tunnelling, other conformers and a weakly bound molecule's free gliding are left out, so the spread isn't the whole error. These are single steps on an ideal face, and not rates of growth.", "celsius": [150, 250, 350], "pressures_Pa": {"precursor": 10, "inhibitor": 100, "co-reactant": 100}}, "surfaces": {"Ru(0001)": {"is": "bare Ru(0001)", "work_function_eV": {"r²SCAN+rVV10": 5.15}}, "TiO₂": {"is": "amorphous TiO₂ with 4.1 OH per nm²", "note": "This is one patch of 1.5 nm² of one glass, whose sites differ from each other and from other patches'. It has a hollow about 5 Å deep.", "slab's_band_edges_from_the_vacuum_eV": {"r²SCAN+rVV10": {"highest_filled": -7.81, "lowest_empty": -4.6}, "HSE06-D3(BJ)": {"highest_filled": -8.55, "lowest_empty": -4.15}}}}, "precursor_on_the_clean_surfaces": {"Ru(0001)": {"cell": "1.01 nm², 64 atoms before the gas, 3×3 k-points and 540 eV", "doubts": ["Some of these results are doubtful; see the notes after them."], "whole_molecule": {"held_by": "10 bonds between its C and the face's Ru, 3 bonds between its Ru and the face's Ru and 1 bond between its O and the face's Ru", "shortest_distances_Å": {"its C to the face's Ru": 2.0, "its Ru to the face's Ru": 2.66, "its O to the face's Ru": 2.19}, "its_most_stretched_bond": "Ru–C, by 61%", "bader_charge_of_the_bound_molecule_e": -1.39, "binding_energy_eV": {"r²SCAN+rVV10": -4.17, "rev-vdW-DF2": -3.54, "optB88-vdW": -3.2, "spread": "0.97 eV (23%)"}, "vibrations": "calculated", "desorption": {"log10_prefactor_per_second_at_250_C": 18.9, "log10_rate_constant_per_second": {"r²SCAN+rVV10": [-32.3, -22.5, -15.8], "rev-vdW-DF2": [-24.7, -16.3, -10.7], "optB88-vdW": [-20.7, -13.1, -8.0], "spread": [11.6, 9.4, 7.8]}}}, "fastest_reaction_by_r²SCAN+rVV10_at_250_C": {"equation": "Ru(tmm)(CO)₃ → C₇H₅O₃Ru* + H*, by C–H scission", "doubts": ["Its top is the highest structure on the lowest way through all that DFT's search calculated, and may be no true saddle.", "Some of these results are doubtful; see the notes after them."], "sort": "scission of one of its C–H bonds", "lengths_at_its_top_Å": {"C–H, parting": 1.57}, "bader_charge_of_the_gas's_atoms_at_its_end_e": -1.74, "reaction_energy_eV": {"r²SCAN+rVV10": -4.55, "rev-vdW-DF2": -3.88, "optB88-vdW": -3.49, "spread": "1.06 eV (23%)"}, "vibrations": "calculated", "log10_prefactor_per_second_at_250_C": 13.1, "notes_on_the_results": {"doubts": ["An approximate top stands in for its transition state, so its rate is rough."]}}, "other_reactions": [{"equation": "Ru(tmm)(CO)₃ → Ru(tmm)(CO)₂* + CO*", "doubts": ["Some of these results are doubtful; see the notes after them."], "r²SCAN+rVV10": {"reaction_energy_eV": -4.26}, "notes_on_the_results": {"doubts": ["At 250 °C its product mostly falls back.", "Its top has no imaginary vibration among the atoms that were moved, so it's very flat, or needs more of the face to move.", "Its reaction energy is that of a lower form of the product, to which no way was calculated."]}}], "notes_on_the_results": {"doubts": ["The bound molecule has a bond far longer than in the gas (Ru–C, by 61%), so it's only loosely called whole. Its binding, and the barriers that count from it, are those of a molecule that has already opened or partly come apart."]}}, "TiO₂": {"cell": "1.46 nm², 117 atoms before the gas, 1×1 k-points and 540 eV", "whole_molecule": {"held_by": "1 hydrogen bond between its O and the face's H", "shortest_distances_Å": {"its O to the face's H": 2.29}, "bader_charge_of_the_bound_molecule_e": 0.0, "binding_energy_eV": {"r²SCAN+rVV10": -0.84, "rev-vdW-DF2": -0.67, "optB88-vdW": -0.98, "HSE06-D3(BJ)": -1.03, "ωB97M-V": -0.87, "spread": "0.36 eV (43%)"}, "vibrations": "calculated", "desorption": {"log10_prefactor_per_second_at_250_C": 17.2, "log10_rate_constant_per_second": {"r²SCAN+rVV10": [8.5, 10.2, 11.3], "rev-vdW-DF2": [10.5, 11.8, 12.6], "optB88-vdW": [6.8, 8.8, 10.1], "HSE06-D3(BJ)": [6.3, 8.4, 9.8], "ωB97M-V": [8.1, 9.9, 11.0], "spread": [4.2, 3.4, 2.8]}}}, "fastest_reaction_by_r²SCAN+rVV10_at_250_C": {"equation": "O–H* + Ru(tmm)(CO)₃ → O–Ru(CO)₃(tmm·H)*", "doubts": ["Some of these results are doubtful; see the notes after them."], "sort": "addition of the face's O–H to its tmm ligand and its Ru", "lengths_at_its_top_Å": {"O–H, parting": 0.98, "H–C, forming": 2.0, "Ru–O, forming": 2.68}, "bader_charge_of_the_gas's_atoms_at_its_end_e": 0.75, "reaction_energy_eV": {"r²SCAN+rVV10": -1.5, "rev-vdW-DF2": -1.31, "optB88-vdW": -1.67, "HSE06-D3(BJ)": -1.63, "spread": "0.36 eV (24%)"}, "vibrations": "calculated", "log10_prefactor_per_second_at_250_C": 12.4, "notes_on_the_results": {"doubts": ["Its reaction energy is that of a lower form of the product, to which no way was calculated."]}}, "other_reactions": [{"equation": "Ru(tmm)(CO)₃ → Ru(tmm)(CO)₂* + CO", "doubts": ["Some of these results are doubtful; see the notes after them."], "r²SCAN+rVV10": {"reaction_energy_with_the_by_product_in_the_gas_eV": 0.86, "the_same_with_the_product_settled_to_a_lower_form_which_the_rates_do_not_use_eV": 0.73}, "notes_on_the_results": {"doubts": ["Another proposed path, which might be lower, came to nothing in DFT."]}}]}}, "inhibitor_on_the_clean_surfaces": {"Ru(0001)": {"cell": "1.01 nm², 64 atoms before the gas, 3×3 k-points and 510 eV", "whole_molecule": {"held_by": "1 bond between its N and the face's Ru and 4 bonds between its C and the face's Ru", "shortest_distances_Å": {"its N to the face's Ru": 2.08, "its C to the face's Ru": 2.15}, "its_most_stretched_bond": "C–N, by 4%", "bader_charge_of_the_bound_molecule_e": -0.53, "binding_energy_eV": {"r²SCAN+rVV10": -2.79, "rev-vdW-DF2": -2.39, "optB88-vdW": -2.14, "spread": "0.65 eV (23%)"}, "vibrations": "calculated", "desorption": {"log10_prefactor_per_second_at_250_C": 17.9, "log10_rate_constant_per_second": {"r²SCAN+rVV10": [-15.4, -9.0, -4.7], "rev-vdW-DF2": [-10.6, -5.1, -1.4], "optB88-vdW": [-7.6, -2.7, 0.6], "spread": [7.8, 6.3, 5.3]}}}, "fastest_reaction_by_r²SCAN+rVV10_at_250_C": {"equation": "pyridine → C₅H₄N* + H*, by C–H scission", "doubts": ["Some of these results are doubtful; see the notes after them."], "sort": "scission of one of its C–H bonds", "lengths_at_its_top_Å": {"C–H, parting": 1.62}, "bader_charge_of_the_gas's_atoms_at_its_end_e": -0.96, "reaction_energy_eV": {"r²SCAN+rVV10": -2.65, "rev-vdW-DF2": -2.24, "optB88-vdW": -1.93, "spread": "0.72 eV (27%)"}, "vibrations": "calculated", "log10_prefactor_per_second_at_250_C": 12.8, "notes_on_the_results": {"doubts": ["By r²SCAN+rVV10 at 250 °C its H could return within a second, so its rate holds only if that H is carried off."]}}}, "TiO₂": {"cell": "1.46 nm², 117 atoms before the gas, 1×1 k-points and 540 eV", "whole_molecule": {"held_by": "1 bond between its N and the face's Ti", "shortest_distances_Å": {"its N to the face's Ti": 2.25}, "bader_charge_of_the_bound_molecule_e": 0.12, "binding_energy_eV": {"r²SCAN+rVV10": -1.39, "rev-vdW-DF2": -1.22, "optB88-vdW": -1.4, "HSE06-D3(BJ)": -1.44, "ωB97M-V": -1.41, "spread": "0.22 eV (16%)"}, "vibrations": "calculated", "desorption": {"log10_prefactor_per_second_at_250_C": 17.1, "log10_rate_constant_per_second": {"r²SCAN+rVV10": [2.1, 5.0, 6.9], "rev-vdW-DF2": [4.1, 6.6, 8.3], "optB88-vdW": [2.0, 4.9, 6.9], "HSE06-D3(BJ)": [1.6, 4.6, 6.6], "ωB97M-V": [1.9, 4.8, 6.8], "spread": [2.5, 2.0, 1.7]}}}, "fastest_reaction_by_r²SCAN+rVV10_at_250_C": {"equation": "pyridine → C₅H₅N(H)*, with what it took from the face in brackets", "doubts": ["Some of these results are doubtful; see the notes after them."], "sort": "a reaction in which the face's O–H bond parts", "bader_charge_of_the_gas's_atoms_at_its_end_e": 0.31, "reaction_energy_eV": {"r²SCAN+rVV10": -1.44, "rev-vdW-DF2": -1.4, "optB88-vdW": -1.61, "HSE06-D3(BJ)": -1.61, "ωB97M-V": -1.44, "spread": "0.21 eV (15%)"}, "vibrations": "calculated", "notes_on_the_results": {"doubts": ["No barrier was found on the path to its product. By r²SCAN+rVV10 at 250 °C its product mostly falls back, so its rate rests on the assumed further step, and would be higher if that is quicker."]}}}}, "inhibitor_layers": {"Ru(0001)": {"form": "a layer of C₅H₄N from pyridine, held by C–Ru and N–Ru bonds (pyridine → C₅H₄N* + ½ H₂)", "molecules_in_the_cell": 8, "molecules_per_nm2": 5.1, "height_Å": 5.2, "bonds_to_the_face": {"N–Ru": {"for_each_molecule": 1.2, "mean_Å": 2.16}, "C–Ru": {"for_each_molecule": 1.4, "mean_Å": 2.13}}, "share_of_the_face_hidden_from_above": 0.98, "widest_opening_from_above_Å": 0.4, "widest_opening_with_one_missing_Å": 1.7, "energy_of_adding_the_first_eV": {"r²SCAN+rVV10": -1.98, "rev-vdW-DF2": -1.7, "optB88-vdW": -1.46, "spread": "0.52 eV (26%)"}}, "TiO₂": {"form": "a layer of C₅H₆N from pyridine, in place of some of the face's H (pyridine + H* → C₅H₆N*)", "doubts": ["Some of these results are doubtful; see the notes after them."], "molecules_in_the_cell": 2, "molecules_per_nm2": 1.4, "height_Å": 1.5, "hydrogen_bonds": {"its N–H to the face's O": {"for_each_molecule": 1.0, "mean_Å": 1.77}}, "share_of_the_face_hidden_from_above": 0.37, "widest_opening_from_above_Å": 6.5, "widest_opening_with_one_missing_Å": 7.6, "face's_protons_left_in_the_cell": {"O–H": 4}, "energy_of_adding_the_first_eV": {"r²SCAN+rVV10": -1.44, "rev-vdW-DF2": -1.4, "optB88-vdW": -1.61, "HSE06-D3(BJ)": -1.62, "ωB97M-V": -1.44, "spread": "0.22 eV (15%)"}, "notes_on_the_results": {"doubts": ["The layer that we call full hides 37% of the face, not counting the face's own groups, and has an opening 6.5 Å wide. One more molecule can be added, and only our criterion on its energy stops the layer there."]}}}, "precursor_on_a_full_layer": {"Ru(0001)": {"cell": "1.57 nm², with 180 atoms in the slab and its layer, 2×2 k-points and a cutoff of 540 eV", "whole_molecule": {"held_by": "no bond or hydrogen bond, going by distances", "shortest_distances_Å": {"its C to an inhibitor's H": 2.53}, "height_of_its_Ru_above_the_undisturbed_layer's_highest_heavy_atom_Å": 3.6, "bader_charge_of_the_bound_molecule_e": 0.0, "binding_energy_eV": {"r²SCAN+rVV10": -0.44, "rev-vdW-DF2": -0.37, "optB88-vdW": -0.56, "spread": "0.19 eV (43%)"}, "vibrations": "estimated", "desorption": {"log10_rate_constant_per_second": {"r²SCAN+rVV10": ["at once", "at once", "at once"], "rev-vdW-DF2": ["at once", "at once", "at once"], "optB88-vdW": [12.2, "at once", "at once"]}}}}, "TiO₂": {"note": "These take the layer as given, though r²SCAN+rVV10 doesn't show it to stay at 150 or 250 or 350 °C.", "cell": "1.46 nm², with 139 atoms in the slab and its layer, 1×1 k-points and a cutoff of 540 eV", "whole_molecule": {"held_by": "no bond or hydrogen bond, going by distances", "shortest_distances_Å": {"its H to the face's O": 2.42}, "height_of_its_Ru_above_the_undisturbed_layer's_highest_heavy_atom_Å": 0.8, "bader_charge_of_the_bound_molecule_e": -0.01, "binding_energy_eV": {"r²SCAN+rVV10": -0.75, "rev-vdW-DF2": -0.61, "optB88-vdW": -0.86, "HSE06-D3(BJ)": -0.84, "ωB97M-V": -0.79, "spread": "0.25 eV (33%)"}, "vibrations": "estimated", "desorption": {"log10_prefactor_per_second_at_250_C": 17.6, "log10_rate_constant_per_second": {"r²SCAN+rVV10": [10.0, 11.5, 12.4], "rev-vdW-DF2": [11.7, 12.8, "at once"], "optB88-vdW": [8.6, 10.3, 11.5], "HSE06-D3(BJ)": [8.9, 10.5, 11.7], "ωB97M-V": [9.5, 11.1, 12.1], "spread": [3.1, 2.5, null]}}}, "fastest_reaction_by_r²SCAN+rVV10_at_250_C": {"equation": "O–H* + Ru(tmm)(CO)₃ → O–Ru(CO)₃(tmm·H)*", "doubts": ["Some of these results are doubtful; see the notes after them."], "sort": "addition of the face's O–H to its tmm ligand and its Ru", "lengths_at_its_top_Å": {"O–H, parting": 0.97, "H–C, forming": 2.24, "Ru–O, forming": 2.69}, "vibrations": "calculated and estimated", "log10_prefactor_per_second_at_250_C": 13.4, "notes_on_the_results": {"doubts": ["By r²SCAN+rVV10 at 250 °C its product mostly falls back, so its rate rests on the assumed further step, and would be higher if that is quicker.", "Its saddle wasn't followed down to the reactants and the products.", "The search met a form of the layer that lies 0.22 eV below the one that it was given, and its energies count from that.", "Other bonds changed too, or an inhibitor was pushed up, and the energies include that."]}}, "other_reactions": [{"equation": "Ru(tmm)(CO)₃ → Ru(tmm)(CO)₂* + CO", "doubts": ["Some of these results are doubtful; see the notes after them."], "r²SCAN+rVV10": {"reaction_energy_with_the_by_product_in_the_gas_eV": 0.61}, "notes_on_the_results": {"doubts": ["Its saddle wasn't followed down to the reactants and the products.", "The search met a form of the layer that lies 0.22 eV below the one that it was given, and its energies count from that."]}}], "notes_on_the_results": {"doubts": ["The search met a form of the layer that lies 0.22 eV below the one that it was given, and its energies count from that."]}}}, "precursor_on_a_layer_with_one_molecule_missing": {"Ru(0001)": {"cell": "1.57 nm², with 170 atoms in the slab and its layer, 2×2 k-points and a cutoff of 540 eV", "whole_molecule": {"held_by": "no bond or hydrogen bond, going by distances", "shortest_distances_Å": {"its O to an inhibitor's H": 2.5}, "height_of_its_Ru_above_the_undisturbed_layer's_highest_heavy_atom_Å": 2.9, "bader_charge_of_the_bound_molecule_e": -0.03, "binding_energy_eV": {"r²SCAN+rVV10": -0.4, "rev-vdW-DF2": -0.25, "optB88-vdW": -0.47, "spread": "0.22 eV (55%)"}, "vibrations": "estimated", "desorption": {"log10_rate_constant_per_second": {"r²SCAN+rVV10": ["at once", "at once", "at once"], "rev-vdW-DF2": ["at once", "at once", "at once"], "optB88-vdW": ["at once", "at once", "at once"]}}}, "notes_on_the_results": {"doubts": ["The search met a form of the layer that lies 0.22 eV below the one that it was given, and its energies count from that."]}}, "TiO₂": {"note": "These take the layer as given, though r²SCAN+rVV10 doesn't show it to stay at 150 or 250 or 350 °C.", "cell": "1.46 nm², with 128 atoms in the slab and its layer, 1×1 k-points and a cutoff of 540 eV", "whole_molecule": {"held_by": "no bond or hydrogen bond, going by distances", "shortest_distances_Å": {"its O to the face's Ti": 2.93}, "height_of_its_Ru_above_the_undisturbed_layer's_highest_heavy_atom_Å": 2.3, "bader_charge_of_the_bound_molecule_e": 0.0, "binding_energy_eV": {"r²SCAN+rVV10": -0.69, "rev-vdW-DF2": -0.56, "optB88-vdW": -0.81, "HSE06-D3(BJ)": -0.78, "ωB97M-V": -0.69, "spread": "0.25 eV (36%)"}, "vibrations": "estimated", "desorption": {"log10_prefactor_per_second_at_250_C": 17.6, "log10_rate_constant_per_second": {"r²SCAN+rVV10": [10.7, 12.0, 12.9], "rev-vdW-DF2": [12.2, "at once", "at once"], "optB88-vdW": [9.2, 10.8, 11.9], "HSE06-D3(BJ)": [9.6, 11.1, 12.1], "ωB97M-V": [10.6, 12.0, 12.9], "spread": [3.0, null, null]}}}, "fastest_reaction_by_r²SCAN+rVV10_at_250_C": {"equation": "O–H* + Ru(tmm)(CO)₃ → O–Ru(CO)₃(tmm·H)*", "doubts": ["Some of these results are doubtful; see the notes after them."], "sort": "addition of the face's O–H to its tmm ligand and its Ru", "lengths_at_its_top_Å": {"O–H, parting": 0.98, "H–C, forming": 1.98, "Ru–O, forming": 2.8}, "vibrations": "calculated and estimated", "log10_prefactor_per_second_at_250_C": 12.7, "notes_on_the_results": {"doubts": ["By r²SCAN+rVV10 at 250 °C its product mostly falls back, so its rate rests on the assumed further step, and would be higher if that is quicker."]}}, "other_reactions": [{"equation": "Ru(tmm)(CO)₃ → Ru(tmm)(CO)₂* + CO", "doubts": ["Some of these results are doubtful; see the notes after them."], "notes_on_the_results": {"doubts": ["Its saddle wasn't followed down to the reactants and the products."]}}, {"equation": "[C₅H₆N]* + Ru(tmm)(CO)₃ → [C₅H₆N]Ru(tmm)(CO)₂* + CO, where the inhibitor's group is in square brackets", "doubts": ["Some of these results are doubtful; see the notes after them."], "notes_on_the_results": {"doubts": ["Its saddle wasn't followed down to the reactants and the products.", "Its product has a RuC₁₁H₁₂NO₂ with no bond to the face or the layer. Whether that would stay wasn't calculated."]}}]}}, "comparison": {"about": "These are calculated steps on ideal slabs, and no forecast of whether or where a film grows, even where the methods agree. A rule that we built on such steps called 22 of 50 published cases of selective deposition rightly (44%), where always saying “no selectivity” gets 25. What follows comes from the same states as the rates above. The precursor's uptake is how often an empty site gains it for at least a second. Where the bound molecule stays that long, every collision is assumed to count, less any that a calculated saddle before that state turns back. Otherwise it's the collisions times the chance of its likeliest reaction that leaves its central atom there. It has a range where a product can fall back or carry that atom off, or where the whole molecule, if it ignored its neighbours, would fill most sites but leaves within a second, as the further step that uses that state up takes a second or no time. Where r²SCAN+rVV10 has a by-product leave within that second, its calculated exit is the further step, and gives no range. By our own criterion the inhibitor stays where a lone molecule takes the layer's form within 100 s at 100 Pa, and then can't return to the gas within a second. A form that loses an H to a metal, or an acidic one to a bare metallic nitride's N or a metal's adsorbed O (whose hop to the metal is assumed), stays instead unless it's over 0.2 eV uphill in free energy, with that H adsorbed or gone as H₂ at 0.1 Pa, and always where we lack the H's energy. The layer is then taken to be complete, unless heat removes one of its molecules, or takes one over the top of a scission on a metal (other than a β hydrogen's), within a second, which may only thin it, and the precursor then has no rate. Nor has it where a form that wouldn't last crosses such a top, or loses one of two fragments other than H, sooner than it returns to the gas. Otherwise, where no form stays the surface is taken to be clean, though a few molecules may still break there, and where only another form does, whose layer wasn't calculated, the precursor has no rate. A layer is full by our own cut-off on what a further molecule gains, and a missing molecule's site is as it was before the inhibitor came. Further bonds, cross-links and reactions of a molecule's leftover ligands are left out, and only a few sorts of loss were searched. A form that has given off a by-product is assumed not to return, though on a hydroxylated oxide it might, by taking a neighbouring OH's proton.", "the_inhibitor's_fate": {"Ru(0001)": {"note": "These leave out its decomposition, which has no calculated rate.", "r²SCAN+rVV10": ["stays unless it decomposes", "stays unless it decomposes", "stays unless it decomposes"], "rev-vdW-DF2": ["stays unless it decomposes", "stays unless it decomposes", "stays unless it decomposes"], "optB88-vdW": ["stays unless it decomposes", "stays unless it decomposes", "stays unless it decomposes"]}, "TiO₂": {"note": "These leave out its decomposition, which has no calculated rate.", "r²SCAN+rVV10": ["doesn't stay", "doesn't stay", "doesn't stay"], "rev-vdW-DF2": ["doesn't stay", "doesn't stay", "doesn't stay"], "optB88-vdW": ["stays, but may thin as its last molecule goes back", "doesn't stay", "doesn't stay"], "HSE06-D3(BJ)": ["stays, but may thin as its last molecule goes back", "doesn't stay", "doesn't stay"], "ωB97M-V": ["doesn't stay", "doesn't stay", "doesn't stay"]}}, "log10_of_the_precursor's_uptake_on_Ru(0001)_over_that_on_TiO₂": {"without the inhibitor": {"r²SCAN+rVV10": [9.1, 8.3, 7.8], "rev-vdW-DF2": [9.9, 8.9, 8.8], "optB88-vdW": [6.9, 6.5, 6.3], "spread": [3.0, 2.4, 2.5]}}, "at_250_C": {"the inhibitor": "By r²SCAN+rVV10, on Ru(0001) the inhibitor stays unless it decomposes, and on TiO₂ it doesn't stay. On Ru(0001) no rate is given for the layer's loss by heat or H₂. The film's own surface is like Ru(0001), so in this model further doses of the inhibitor would fare on the film as they do there.", "without the inhibitor": "By r²SCAN+rVV10, on Ru(0001) the precursor binds by 4.2 eV and stays, and is assumed to be taken up at every collision, which is an upper limit, as any barrier on its way in is left out. On Ru(0001) its bound state already has a bond far longer than in the gas, and so is partly reacted. On TiO₂ the precursor is taken up by reacting (O–H* + Ru(tmm)(CO)₃ → O–Ru(CO)₃(tmm·H)*), at about 10^-4 s⁻¹. Its calculated uptake is at least tenfold faster on Ru(0001) by all 3 methods."}}, "run_times": {"about": "Measured hours of all the calculations that this pair draws on, most of which other records share. A card is a GPU.", "programs": ["dft", "dft", "PET-MAD-S 1.6.0", "dft-python", "simple-dftd3 1.7"], "r²SCAN+rVV10": {"core_hours": 1578.03}, "rev-vdW-DF2": {"core_hours": 232.04}, "optB88-vdW": {"core_hours": 228.49}, "HSE06-D3(BJ)": {"core_hours": 37.62, "card_hours": 0.19}, "ωB97M-V": {"core_hours": 93.16, "card_hours": 0.33}, "searches, and other runs": {"core_hours": 570.91, "card_hours": 0.28}}}